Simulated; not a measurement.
{"material": "amorphous Zr₉₃Al₇ oxide", "family": "amorphous high-κ oxides", "design": {"base": "Zr", "second": "Al", "second_percent": 7, "third": null, "third_percent": 0, "fourth": null, "fourth_percent": 0, "nitrogen": 0}, "nominal_atomic_percent": {"Al": 2.36, "O": 66.27, "Zr": 31.37}, "method": "One cell of this glass, which learned potentials quenched from the melt and DFT then relaxed. One cell's values scatter about the glass's. Springs kept the hot anions from pairing. So fast a quench leaves more disorder than a real glass has, and the composition may really crystallise or unmix. VASP then calculated the cells in r²SCAN+rVV10 at one k-point, without spin. A cell counts as relaxed if no force is over 0.15 eV/Å. A learned potential proposes how the ions follow a strain or a field, and directions in which it slides are pinned. That can leave one cell's modulus a fifth too high. The moduli are Voigt's averages, an upper bound. Neighbours are counted within 1.32 times the cation's usual distance to its three nearest anions, and their means are over the cations. The mean bond length averages each kind of bond's median. The formation energy is from the elements' crystals and molecules, whose runs had their own cutoff and k-meshes, with no correction. The electrons' responses are plain r²SCAN's. The spectrum is of independent electrons on a finer mesh, with the empty bands raised by HSE06's shift. Tauc's line is fitted where α is 30,000 to 200,000 per cm, and no gap is given where it ends well below the cells' lowest transitions. The index is at 633 nm, from ε∞ in a finite field, with that spectrum's dispersion.", "check_against_measurements": {"summary": "Against measurements on dense films and bulk glasses of oxides and oxynitrides, this method's mean error, and its root-mean-square error in a change, were: density 1% low and 5% (45 cases); Young's modulus 18% low and 21% (29 cases); index 1% high and 3% (34 cases); dielectric constant κ 3% low and 37% (76 cases); Tauc gap 13% low and 23% (31 cases, and 1 with no value). Over amorphous materials of all sorts, they were 1% high and 2% for 50 bond lengths, and 1% high and 13% for 53 coordination numbers. No formation energy or thermal conductivity was compared.", "properties": {"density": {"bar": "met", "least_change_taken_as_resolved": "12%"}, "Young's modulus": {"bar": "missed, with an error in a change of 21% (23% among films), against a bar of 11% and 64% for predicting no change", "least_change_taken_as_resolved": "26%"}, "refractive index": {"bar": "missed, with an error in a change of 4.1% among films, against a bar of 3.5% and 19% for predicting no change", "least_change_taken_as_resolved": "7%"}, "dielectric constant κ": {"bar": "missed, with an error in a change of 37% (45% among films), against a bar of 15% and 90% for predicting no change", "least_change_taken_as_resolved": "57%"}, "Tauc gap": {"bar": "missed, with an error in a change of 23%, against a bar of 9% and 39% for predicting no change", "least_change_taken_as_resolved": "26%"}, "mean bond length": {"bar": "missed, with an error in a change of 2.7% among films, against a bar of 2% and 22% for predicting no change", "least_change_taken_as_resolved": "4%"}, "mean coordination number": {"bar": "missed, with an error in a change of 13% (15% among films), against a bar of 10% and 69% for predicting no change", "least_change_taken_as_resolved": "17%"}}}, "known_limit": "In the comparison with measurements, five of nine films with much La or Zr had a calculated κ of 1.6 to 1.8 times the measured one, though two of LaLuO₃ had a third too little. So a rise in κ that comes from adding either may not be real.", "atoms_in_the_cell": {"Al": 2, "O": 65, "Zr": 31}, "density_g_per_cm3": 5.642, "youngs_modulus_gpa": 143.355, "mean_coordination": 6.727, "mean_bond_length_angstrom": 2.145, "formation_energy_ev_per_atom": -3.66, "static_dielectric_constant": 25.736, "refractive_index": 2.216, "tauc_gap_ev": 5.047, "bulk_modulus_gpa": 152.375, "shear_modulus_gpa": 53.363, "electronic_dielectric_constant": 4.743, "hse06_gap_between_levels_at_gamma_ev": 4.874, "failures": [], "structure_from_the_learned_potential": {"cubic_cell_side_angstrom": 10.489, "positions_angstrom": {"Al": [[6.968, 9.112, 4.182], [0.326, 9.244, 1.145]], "O": [[1.275, 10.36, 9.265], [3.63, 10.363, 10.406], [2.24, 2.214, 4.653], [4.005, 4.844, 9.458], [5.089, 4.57, 4.279], [9.21, 5.884, 8.126], [3.483, 7.897, 5.545], [10.095, 5.638, 2.999], [10.04, 4.634, 9.966], [10.026, 1.892, 8.66], [8.477, 8.285, 3.937], [3.764, 7.443, 8.04], [6.302, 4.815, 8.489], [9.302, 8.392, 8.799], [1.189, 4.8, 6.263], [0.109, 8.22, 2.582], [6.574, 9.616, 5.843], [2.386, 2.517, 1.771], [1.562, 5.653, 8.529], [6.811, 6.103, 3.154], [9.584, 3.458, 6.609], [7.214, 7.063, 9.11], [4.079, 2.218, 9.478], [4.241, 2.413, 6.175], [4.136, 0.277, 2.646], [1.258, 8.076, 0.141], [5.925, 9.076, 8.651], [1.71, 3.317, 9.997], [3.642, 10.114, 7.789], [5.176, 2.938, 1.337], [6.084, 2.307, 3.759], [3.171, 7.736, 2.531], [6.046, 1.553, 7.718], [0.944, 7.336, 4.98], [9.141, 6.982, 0.413], [6.273, 6.948, 6.516], [9.892, 0.422, 3.602], [2.008, 5.036, 3.967], [0.624, 0.144, 6.327], [6.613, 3.504, 6.43], [4.313, 7.639, 0.093], [8.65, 5.997, 5.587], [4.281, 10.449, 5.405], [10.32, 3.02, 3.474], [7.796, 3.015, 9.49], [1.236, 8.09, 7.908], [5.478, 8.373, 3.6], [1.791, 10.12, 4.227], [8.263, 0.295, 8.643], [9.293, 9.932, 0.521], [7.085, 0.152, 3.374], [10.367, 2.057, 0.976], [1.437, 0.055, 1.499], [7.011, 8.165, 1.373], [7.997, 3.951, 4.113], [3.817, 4.992, 6.73], [8.381, 4.653, 1.425], [9.306, 8.894, 6.382], [6.268, 5.658, 0.547], [4.32, 5.297, 2.022], [8.003, 1.369, 5.686], [1.633, 5.327, 1.26], [2.049, 2.381, 7.528], [7.743, 2.184, 1.79], [6.619, 0.318, 0.22]], "Zr": [[0.01, 4.076, 1.375], [7.946, 5.133, 9.859], [6.467, 4.174, 2.36], [10.169, 10.118, 8.015], [5.195, 7.112, 1.904], [5.918, 1.313, 5.545], [5.215, 6.471, 9.144], [6.698, 5.168, 5.341], [8.436, 1.884, 3.726], [2.168, 6.666, 6.71], [2.067, 1.364, 10.419], [0.15, 6.778, 9.396], [8.695, 1.448, 0.011], [3.413, 4.061, 0.726], [7.683, 8.864, 10.086], [8.184, 2.291, 7.538], [3.574, 9.256, 3.786], [4.926, 8.75, 6.686], [0.714, 3.739, 8.132], [10.37, 9.124, 4.675], [2.788, 8.773, 9.397], [3.332, 3.989, 5.045], [5.191, 0.441, 9.188], [1.534, 6.613, 2.882], [8.553, 6.921, 2.354], [10.107, 4.655, 4.933], [1.206, 1.379, 3.078], [8.239, 7.341, 7.152], [5.79, 1.077, 2.032], [2.509, 0.928, 6.254], [4.805, 3.514, 7.958]]}}, "structure_relaxed_by_dft": {"cubic_cell_side_angstrom": 10.49, "positions_angstrom": {"Al": [[6.955, 9.073, 4.156], [0.351, 9.197, 1.128]], "O": [[1.268, 10.338, 9.267], [3.624, 10.287, 10.382], [2.253, 2.239, 4.596], [4.004, 4.819, 9.453], [5.116, 4.481, 4.271], [9.096, 5.947, 8.125], [3.401, 8.051, 5.508], [10.167, 5.63, 3.113], [10.083, 4.692, 9.976], [10.054, 1.855, 8.653], [8.479, 8.279, 3.917], [3.71, 7.43, 7.96], [6.313, 4.765, 8.479], [9.254, 8.413, 8.789], [1.207, 4.645, 6.03], [0.142, 8.218, 2.588], [6.613, 9.497, 5.847], [2.445, 2.452, 1.739], [1.49, 5.632, 8.328], [6.794, 6.123, 3.192], [9.511, 3.54, 6.751], [7.162, 7.067, 9.155], [4.088, 2.175, 9.504], [4.261, 2.391, 6.149], [4.138, 0.344, 2.615], [1.241, 8.016, 0.1], [5.946, 9.082, 8.598], [1.742, 3.308, 9.966], [3.628, 10.134, 7.757], [5.193, 2.925, 1.342], [6.148, 2.325, 3.745], [3.15, 7.807, 2.411], [6.044, 1.506, 7.724], [0.818, 7.368, 5.02], [9.145, 6.992, 0.407], [6.123, 6.912, 6.636], [9.886, 0.425, 3.57], [2.654, 5.738, 4.343], [0.638, 0.163, 6.311], [6.587, 3.443, 6.437], [4.328, 7.601, 0.007], [8.493, 6.061, 5.636], [4.339, 10.472, 5.34], [10.316, 3.033, 3.5], [7.84, 3.006, 9.546], [1.199, 8.097, 7.865], [5.452, 8.373, 3.563], [1.801, 10.155, 4.215], [8.261, 0.303, 8.679], [9.311, 9.905, 0.537], [7.056, 0.162, 3.449], [10.407, 2.075, 0.994], [1.441, 0.026, 1.484], [7.015, 8.142, 1.398], [7.993, 3.962, 4.195], [3.883, 4.945, 6.747], [8.413, 4.705, 1.498], [9.274, 8.934, 6.383], [6.288, 5.63, 0.557], [4.368, 5.264, 2.036], [8.044, 1.373, 5.711], [1.702, 5.188, 1.506], [2.102, 2.368, 7.484], [7.79, 2.158, 1.793], [6.617, 0.283, 0.239]], "Zr": [[10.459, 4.099, 1.415], [7.933, 5.139, 9.872], [6.419, 4.201, 2.422], [10.187, 10.109, 7.992], [5.179, 7.1, 1.852], [5.958, 1.318, 5.527], [5.185, 6.439, 9.028], [6.566, 5.167, 5.436], [8.452, 1.88, 3.733], [2.172, 6.629, 6.512], [2.1, 1.333, 10.403], [0.108, 6.783, 9.288], [8.741, 1.418, 0.045], [3.436, 4.018, 0.725], [7.672, 8.854, 10.114], [8.158, 2.258, 7.603], [3.576, 9.289, 3.703], [4.887, 8.777, 6.662], [0.752, 3.687, 8.104], [10.341, 9.161, 4.678], [2.748, 8.723, 9.341], [3.288, 3.984, 5.059], [5.183, 0.396, 9.202], [1.575, 6.646, 2.977], [8.566, 6.888, 2.354], [9.863, 4.647, 5.02], [1.204, 1.381, 3.036], [8.116, 7.44, 7.166], [5.822, 1.09, 2.031], [2.549, 0.9, 6.191], [4.796, 3.452, 7.963]]}}, "run_times": ["melt and quench on the learned potential PET-MAD-S 1.6 (with VASP's single points, to correct its pressure), 6 runs (98 to 101 atoms): 3,954 to 9,248 s each on 4 vCPUs (AMD EPYC, Intel Xeon).", "r²SCAN+rVV10 relaxation in VASP, 6 runs (98 to 101 atoms): 296 to 1,331 s each on 16 vCPUs (AMD EPYC, Intel Xeon).", "r²SCAN response to a field in VASP, 4 runs (98 to 101 atoms): 1,624 to 3,110 s each on 16 vCPUs (AMD EPYC, Intel Xeon).", "r²SCAN+rVV10 force constants in VASP, 4 runs (98 to 101 atoms): 460 to 658 s each on 16 vCPUs (AMD EPYC, Intel Xeon).", "r²SCAN+rVV10 elastic constants in VASP, 6 runs (98 to 101 atoms): 687 to 1,087 s each on 16 vCPUs (AMD EPYC, Intel Xeon).", "HSE06 levels in VASP, 4 runs (98 to 101 atoms): 238 to 320 s each on 16 vCPUs (AMD EPYC, Intel Xeon).", "r²SCAN optical spectrum in VASP, 4 runs (98 to 101 atoms): 743 to 916 s each on 16 vCPUs (AMD EPYC, Intel Xeon)."]}